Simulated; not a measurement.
{"formula": "BaInMoF6", "space_group": "P-3", "property": "Bader charges", "method": {"name": "r²SCAN+U (U = 2.7 eV on Mo), with Bader's analysis of the density", "program": "our DFT code", "known_error": "In our tests on over 100 crystals, our DFT code's and VASP's mean charges of an element differed by 0.01 e in the median, and by about 0.3 e at most, in perchlorates, where our DFT code's match a calculation with all the electrons."}, "notes": ["A Bader charge is not an oxidation state: in a salt it's usually smaller, and in an alloy it also counts how the atoms share the space.", "Our own script averages the atoms' charges, and gives any maximum of the density on a bond between two like atoms of a non-metal or metalloid to those atoms.", "The remaining notes are on the crystal's structure and ground state.", "The gap in r²SCAN+U may be too narrow, but a U on Mo or W can also open a gap in a crystal that is really a metal.", "r²SCAN+U can choose the wrong magnetic order, or give one to a crystal that really has none."], "caution": "The crystal's structure or ground state is in some doubt; see the notes after the results.", "values": {"mean_charges_e": {"Ba": 1.75, "In": 0.95, "Mo": 2.14, "F": -0.81}, "mean_basin_volumes_Å3": {"Ba": 25.1, "In": 28.9, "Mo": 13.6, "F": 15.3}}, "structure": {"cell": {"a": 6.639, "c": 8.344}, "sites": [["Ba", "2d", "1/3", "2/3", 0.1918], ["In", "1a", 0, 0, 0], ["In", "1b", 0, 0, 0.5], ["Mo", "2d", "1/3", "2/3", 0.749], ["F", "6g", 0.0422, 0.3982, 0.6405], ["F", "6g", 0.0895, 0.6812, 0.8955]], "relaxed_in": "r²SCAN+U (U = 2.7 eV on Mo)", "starting_structure": "a calculated one from the Alexandria database"}, "ground_state": {"method": "r²SCAN+U", "program": "our DFT code", "energy_above_hull_meV_per_atom": 111, "magnetic_order": "antiferromagnetic", "kind_of_order_is_decided_in_this_method": false}, "notes_on_the_results": {"notes": ["The remaining notes are on the crystal's structure and ground state.", "The crystal's relaxation began in space group P-31c with 18 atoms in the primitive cell, and didn't keep that symmetry.", "The lowest calculated mixture of competing phases rests on the fitted energy of Mo, with which that metal's compounds are usually off by 0.1 eV for each of its atoms, and seldom by over 0.3. Alloys and other metal-rich compounds of Mo are left out in r²SCAN+U, and one of them might lower the mixture.", "The magnetic order is undecided, since the lowest states are too close to rank with confidence.", "The gap depends on the order: in r²SCAN+U and on the same k-points, another state, with a net moment of 3.0 μB per formula unit, has a gap that is 0.16 eV narrower."]}, "run_times": {"this_property": ["Our DFT code, r²SCAN+U single point with Bader charges (36 atoms, 75 k-points, spin-polarised): 1.7 min on 16 vCPUs (AMD EPYC)."]}}